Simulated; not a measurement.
{"formula": "Mg2B", "space_group": "R3m", "property": "electric field gradients and quadrupole couplings", "method": {"name": "r²SCAN", "program": "dft", "known_error": "In our tests on 74 crystals, 83 quadrupole couplings of various elements lay typically 10% from the measured ones, and within 25% four times in five, though small ones can be far off."}, "notes": ["The gradients are for atoms at rest. Vzz is the tensor's principal value of largest size. A coupling is the size of eQVzz/h, for the isotope's tabulated quadrupole moment Q (Stone, IAEA, INDC(NDS)-0833, 2021). A site's number counts its element's sites in the structure's order."], "caution": "Some of these results are doubtful; see the notes after them.", "structure": {"cell": {"a": 3.143, "c": 33.3}, "sites": [["Mg", "3a", 0, 0, 0], ["Mg", "3a", 0, 0, 0.0989], ["Mg", "3a", 0, 0, 0.2548], ["Mg", "3a", 0, 0, 0.5108], ["B", "3a", 0, 0, 0.3828], ["B", "3a", 0, 0, 0.7162]], "relaxed_in": "r²SCAN", "starting_structure": "a calculated one from the Alexandria database"}, "values": {"sites": {"Mg1": {"Vzz_1e21_V_per_m2": -0.2, "asymmetry": 0.04, "isotope": "25Mg", "quadrupole_coupling_size_MHz": 0.966, "highest_NQR_line_MHz": 0.29}, "Mg2": {"Vzz_1e21_V_per_m2": -0.24, "asymmetry": 0.0, "isotope": "25Mg", "quadrupole_coupling_size_MHz": 1.14, "highest_NQR_line_MHz": 0.343}, "Mg3": {"Vzz_1e21_V_per_m2": -0.29, "asymmetry": 0.03, "isotope": "25Mg", "quadrupole_coupling_size_MHz": 1.42, "highest_NQR_line_MHz": 0.426}, "Mg4": {"Vzz_1e21_V_per_m2": -0.27, "asymmetry": 0.01, "isotope": "25Mg", "quadrupole_coupling_size_MHz": 1.29, "highest_NQR_line_MHz": 0.388}, "B1": {"Vzz_1e21_V_per_m2": 1.8, "asymmetry": 0.01, "Vzz_axis": "along c", "isotope": "11B", "quadrupole_coupling_size_MHz": 1.76, "highest_NQR_line_MHz": 0.881}, "B2": {"Vzz_1e21_V_per_m2": 1.6, "asymmetry": 0.01, "Vzz_axis": "along c", "isotope": "11B", "quadrupole_coupling_size_MHz": 1.57, "highest_NQR_line_MHz": 0.783}}}, "ground_state": {"method": "r²SCAN", "program": "dft", "energy_above_hull_meV_per_atom": 22, "magnetic_order": "none"}, "notes_on_the_results": {"notes": ["By Löwdin's projections, B1's p orbital along the axis of Vzz holds 1.01 electrons, and the two across it 1.00 each on average; B2's p orbital along the axis of Vzz holds 1.04 electrons, and the two across it 1.00 each on average. These counts move charge from anions to cations, so they compare only between sites with like neighbours, and to about 0.03 electron. In our tests an imbalance of under 0.2 electron followed the gradient poorly.", "At Mg1, Mg2, Mg3 and Mg4, a coarser mesh of k-points may change the gradient by up to a quarter, or by 0.04 × 10²¹ V/m² where it is small.", "The remaining notes are on the crystal's structure and ground state.", "The crystal's relaxation began in space group Cm with 6 atoms in the primitive cell, and ended within 0.03 Å of the higher symmetry of space group R3m."]}, "run_times": {"this_property": ["r²SCAN single point with electric field gradients, 2 runs (6 atoms): 10 s (2,000 k-points) and 18 s (4,056 k-points) on 16 vCPUs (AMD EPYC).", "r²SCAN single point (6 atoms, 972 k-points): 13 s on 16 vCPUs (AMD EPYC).", "Together these used 11 vCPU-minutes."]}}